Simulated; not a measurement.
{"formula": "AgSbOSe", "space_group": "P4/nmm", "property": "spin–orbit splittings at the band edges", "method": {"name": "r²SCAN with spin–orbit coupling", "program": "dft", "known_error": "In our tests on 11 semiconductors with no atom heavier than tellurium, r²SCAN's split-off energies were typically 5% under the measured ones (in Carrier and Wei, arXiv:cond-mat/0403409), while its gaps are usually too narrow, and its spin splittings have had only one test against measurement (Sakano et al., arXiv:1205.3005)."}, "notes": ["The bands, and so the gap, were made self-consistent with spin–orbit coupling, with no atom moved.", "The crystal has an inversion, which with time reversal keeps every level twofold, so no band's spins are split.", "Coordinates of k are in the reciprocal axes of the conventional cell.", "The remaining notes are on the crystal's structure and ground state.", "r²SCAN puts Cu's and Ag's filled d levels too high, so such a compound's gap is typically 0.6 to 1.1 eV too narrow, and can close."], "values": {"r²SCAN_gap_without_the_coupling_eV": 0.34, "r²SCAN_gap_with_the_coupling_eV": 0.31, "valence_top_at": "near k = (0.2, 0.2, 0)", "conduction_bottom_at": "Z", "valence_spin_splitting_meV": 0, "valence_spin_splitting_coefficient_α_eV_Å": 0, "conduction_spin_splitting_meV": 0, "conduction_spin_splitting_coefficient_α_eV_Å": 0}, "structure": {"origin_choice": 2, "cell": {"a": 3.901, "c": 9.513}, "sites": [["Ag", "2a", 0.75, 0.25, 0], ["Sb", "2c", 0.25, 0.25, 0.3752], ["O", "2b", 0.75, 0.25, 0.5], ["Se", "2c", 0.25, 0.25, 0.7923]], "relaxed_in": "r²SCAN", "starting_structure": "a calculated one from the Open Quantum Materials Database"}, "ground_state": {"method": "r²SCAN", "program": "dft", "energy_above_hull_meV_per_atom": 121, "magnetic_order": "none"}, "notes_on_the_results": {"notes": ["Without the coupling, neither edge is a threefold level that lies clear of the other bands, so no split-off energy is given."]}, "run_times": {"this_property": ["r²SCAN+SOC single point with band energies (8 atoms, 100 k-points, with a search for the band edges over many further k-points): 10 s on 16 vCPUs (Intel Xeon)."]}}